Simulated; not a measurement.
{"formula": "BaCaAl", "space_group": "I4mm", "property": "optical response and colour of a metal", "method": {"name": "r²SCAN", "program": "dft", "known_error": "In our tests on 21 metals, its reflectance near 633 nm missed the measured one by 4 percentage points in the median, but by 19 to 28 in copper, TiN and AuAl₂, and in an earlier test by 38 in VN."}, "notes": ["The spectrum is that of independent particles, without local fields or spin–orbit coupling. The free electrons' damping isn't calculated, but taken as 0.1 eV. The transitions between bands are smeared by 0.1 eV, and their lifetimes, which would smooth peaks and dips, are left out.", "A reflectance is a flat surface's at normal incidence, and the colour is that of its mirror reflection in daylight. They and ε are means over polarisations. The film is free-standing and has that mean ε, and the sunlight is AM1.5G. The sphere is far smaller than the wavelength, and a value for a range is a mean over photon energy. The dip is the lowest clear local minimum from 390 to 750 nm, and its place is only rough.", "These are the figures of the magnetic order that is given, and can change much with that order. The plasma energy and colour can be far off if the moments are false.", "The lowest plasmon is taken as the first energy at which ε₁ rises through zero with an ε₂ under 2, or under 5 if that zero is sharp. The strongest peak of energy loss can lie far higher. Over 8 eV ε₁ often grazes zero, so the plasmon can be many eV wide, and another zero could have counted. Its energy hasn't been tested against measurement."], "caution": "The crystal's structure or ground state is in some doubt; see the notes after the results.", "structure": {"cell": {"a": 3.94, "c": 14.602}, "sites": [["Ba", "2a", 0, 0, 0], ["Ca", "2a", 0, 0, 0.2636], ["Al", "2a", 0, 0, 0.6531]], "relaxed_in": "r²SCAN", "starting_structure": "a calculated one from the Alexandria database"}, "values": {"unscreened_plasma_energy_of_free_electrons_eV": 2.21, "polarisation_of_plasmon_and_onset": "across c", "lowest_plasmon_eV": 9.01, "interband_onset_eV": null, "reflectance_percent": {"450 nm": 48, "550 nm": 54, "633 nm": 61, "650 nm": 62}, "permittivity_at_633_nm": {"ε1": -7.2, "ε2": 10}, "dip_in_reflectance": {"wavelength_nm": 480, "reflectance_percent": 44}, "interband_ε2": {"0.5 eV": 54, "0.75 eV": 54, "1 eV": 42, "1.25 eV": 24, "1.5 eV": 17, "2 eV": 9.8, "3 eV": 6.2, "5 eV": 3.3}, "plasmonic_quality_−ε1/ε2_at_633_nm": 0.69, "colour_CIELAB": {"L*": 79, "a*": 4, "b*": 7, "C*": 8}, "sunlight_absorbed_by_an_opaque_piece_percent": 40, "daylight_through_a_10_nm_film_percent": 44, "width_of_hyperbolic_range_eV": null, "absorption_of_a_small_sphere_in_water_um2_per_um3": {"400 to 700 nm": 32, "700 to 1350 nm": 6.5}, "mean_interband_ε2_from_800_to_2500_nm": 38}, "ground_state": {"method": "r²SCAN", "program": "dft", "energy_above_hull_meV_per_atom": 75, "magnetic_order": "antiferromagnetic"}, "notes_on_the_results": {"notes": ["The free electrons' plasma energy is 2.21 eV (2.4 across c and 1.8 along c). The plasmon is given for light polarised across c, where the crystal conducts best. That polarisation's ε₁ first rises through zero at 0.29 eV, but with an ε₂ of 72 that is too damped to count as a plasmon. The lowest zero that is sharp, or has little loss, is the plasmon at 9.01 eV.", "Up to 8 eV, the mean ε₂ of the transitions between bands has a local peak of 60 at 0.6 eV. For light polarised across c, the ε₂ of the transitions between bands is already over 1 at 0.3 eV, the lowest energy that is looked at, so no onset is given. A clear window, in which it stays under 1 just above the plasmon, is looked for only where the plasmon lies under 5 eV.", "At 633 nm, depending on the polarisation, it reflects 63% across c and 57% along c, a contrast of 7 points by the unrounded values.", "The absorption of a small sphere of it in water has no strong, clear peak between 0.5 and 5 eV, but rises to 126 μm² per μm³ by 5 eV. The sphere's plasmon needs ε₁ near −3.5 and a small ε₂.", "From 0.64 eV to 1.07 eV, ε₁ is negative for one polarisation and positive for another. But to count as hyperbolic it has to be larger in size than ε₂ in both, and no such range is 0.05 eV wide. Within that stretch it comes nearest at 0.88 eV, where ε is −18 + 47i across c and 25 + 38i along c.", "The order of its spins splits polarisations that the structure makes alike, so its contrast between polarisations and any hyperbolic range may owe something to that order, and aren't given as values.", "The remaining notes are on the crystal's structure and ground state.", "Only some starts reach its moments, and DFT often gives such a metal moments that the real one lacks, so this one's may not be real."]}, "run_times": {"this_property": ["r²SCAN single point with independent-particle optics (6 atoms, 972 k-points, 104 bands, k·p interpolation between the k-points, spin-polarised): 92 s on 16 vCPUs (AMD EPYC)."]}}